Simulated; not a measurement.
{"formula": "MgPt4Zn2Ge", "space_group": "P4/mmm", "property": "relaxed structure and formation energy", "method": {"name": "r²SCAN", "program": "our DFT code", "known_error": "On alloys and other crystals with few anions or none in our tests, it missed measured formation enthalpies by 0.05 eV per atom and volumes by 1.5% on average. Its competing phases and elements may have used any of our builds. Put on one zero, their energies agreed within 0.13 meV per atom in nine of ten, but about one magnetic run in fifty ended in another state."}, "notes": ["A learned potential took the relaxation's first steps, and DFT finished it. No distortion of lower symmetry was looked for, except any that an order of spins or orbitals brings, so the crystal may be unstable against one.", "The values with spin–orbit coupling rest on a further run, with no atom moved. All the others leave it out. In our tests on six compounds, our DFT code and VASP differed by 0.01 eV per atom on average in the coupling's effect on the formation energy.", "The hull is built from a list of measured and predicted phases of these elements, in the same method. Most of those were relaxed by a learned potential and then loosely by DFT, which in a few left the potential's cell as it was.", "In our tests the cohesive energies of 22 transition metals missed by 0.4 eV per atom on average, and a compound carries its elements' errors in proportion.", "The states at the Fermi level are averaged over about 0.1 eV.", "A label such as Zn1 counts that element's sites, in the structure's order.", "The formation energy is relative to hcp Mg, fcc Pt, hcp Zn and diamond Ge.", "Our list of phases has no other structure of this formula, so none was compared."], "values": {"formation_energy_eV_per_atom": -0.59, "energy_above_hull_meV_per_atom": 80, "cohesive_energy_eV_per_atom": 4.5, "band_gap_eV": 0.0, "states_at_fermi_level_per_eV_per_atom": 0.24, "unenhanced_sommerfeld_coefficient_mJ_per_K2_per_mol_of_atoms": 0.56, "density_g_per_cm3": 14.22, "volume_Å3_per_atom": 14.71, "magnetic_order": "none", "formation_energy_with_spin_orbit_eV_per_atom": -0.557, "band_gap_with_spin_orbit_eV": 0.0, "states_at_fermi_level_with_spin_orbit_per_eV_per_atom": 0.24, "dimensions_of_bonding": 3, "is_polar": false, "nearest_neighbours_Å": {"Pt–Ge": 2.66, "Pt–Zn": 2.66, "Mg–Pt": 2.76}, "neighbours": {"Mg": "8 Pt at 2.76 Å and 4 Zn at 2.86 Å [cuboctahedron]", "Pt": "4 Zn (2 at 2.66 and 2 at 2.76 Å), 2 Ge at 2.66 Å, 2 Mg at 2.76 Å and 4 Pt at 2.86 Å [cuboctahedron]", "Zn1": "8 Pt at 2.66 Å and 4 Ge at 2.86 Å [cuboctahedron]", "Zn2": "8 Pt at 2.76 Å and 4 Mg at 2.86 Å [cuboctahedron]", "Ge": "8 Pt at 2.66 Å and 4 Zn at 2.86 Å [cuboctahedron]"}, "lowest_mixture_of_other_formulas": [{"formula": "MgPt6Zn5", "space_group": "Immm", "share_of_atoms": 0.6, "formation_energy_eV_per_atom": -0.684, "structure_is_from": "Alexandria"}, {"formula": "Mg4Pt7Ge6", "space_group": "Im-3m", "share_of_atoms": 0.182, "formation_energy_eV_per_atom": -0.669, "structure_is_by_analogy": true}, {"formula": "Mg2Pt5Ge", "space_group": "Pbam", "share_of_atoms": 0.129, "formation_energy_eV_per_atom": -0.741, "structure_is_from": "Alexandria"}, {"formula": "PtGe", "space_group": "Pnma", "share_of_atoms": 0.089, "formation_energy_eV_per_atom": -0.471, "structure_is_from": "the Materials Project"}], "energy_above_that_mixture_meV_per_atom": 80}, "structure": {"cell": {"a": 4.04, "c": 7.21}, "sites": [["Mg", "1a", 0, 0, 0], ["Pt", "4i", 0, 0.5, 0.2602], ["Zn", "1b", 0, 0, 0.5], ["Zn", "1c", 0.5, 0.5, 0], ["Ge", "1d", 0.5, 0.5, 0.5]], "relaxed_in": "r²SCAN", "before_relaxation": {"source": "a calculated one from the Open Quantum Materials Database", "space_group": "P4/mmm", "cell": {"a": 4.079, "c": 7.272}, "sites": [["Mg", "1a", 0, 0, 0], ["Pt", "4i", 0, 0.5, 0.259], ["Zn", "1b", 0, 0, 0.5], ["Zn", "1c", 0.5, 0.5, 0], ["Ge", "1d", 0.5, 0.5, 0.5]]}}, "notes_on_the_results": {"notes": ["No lower state came from starting with parallel spins."]}, "run_times": {"relaxation_and_ground_state": ["The learned potential PET-MAD, first guess at the structure, which DFT may not use (8 atoms): 17 s on 4 vCPUs (AMD EPYC).", "Our DFT code, r²SCAN single point, 5 runs (8 atoms): from 7 s (72 k-points, spin-polarised) to 14 s (720 k-points) on 4 vCPUs (AMD EPYC), summing to 55 s.", "Our DFT code, r²SCAN relaxation (8 atoms, 384 k-points, 6 steps): 17 s on 4 vCPUs (AMD EPYC).", "Our DFT code, r²SCAN single point with band energies (8 atoms, 384 k-points, bands at 175 k-points): 16 s on 4 vCPUs (AMD EPYC).", "Our DFT code, r²SCAN single point with density of states (8 atoms, 144 k-points, 1,152-point k-mesh for the density of states): 9 s on 4 vCPUs (AMD EPYC).", "Our DFT code, r²SCAN+SOC single point with density of states (8 atoms, 144 k-points, 1,152-point k-mesh for the density of states): 18 s on 16 vCPUs (AMD EPYC).", "Together these used 12 vCPU-minutes."]}}